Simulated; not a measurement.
{"formula": "PbS", "space_group": "I4/mmm", "property": "spin–orbit splittings at the band edges", "method": {"name": "r²SCAN with spin–orbit coupling", "program": "dft", "known_error": "In our tests on 11 semiconductors with no atom heavier than tellurium, r²SCAN's split-off energies were typically 5% under the measured ones (in Carrier and Wei, arXiv:cond-mat/0403409), while its gaps are usually too narrow, and its spin splittings have had only one test against measurement (Sakano et al., arXiv:1205.3005)."}, "notes": ["The bands, and so the gap, were made self-consistent with spin–orbit coupling, with no atom moved.", "The crystal has an inversion, which with time reversal keeps every level twofold, so no band's spins are split.", "Coordinates of k are in the reciprocal axes of the conventional cell.", "The remaining notes are on the crystal's structure and ground state.", "With spin–orbit coupling a gap in r²SCAN+rVV10 is usually too narrow, so it needn't be nearer the real one than the gap without."], "caution": "The crystal's structure or ground state is in some doubt; see the notes after the results.", "values": {"r²SCAN_gap_without_the_coupling_eV": 0.85, "r²SCAN_gap_with_the_coupling_eV": 0.72, "valence_top_at": "near k = (0.42, 0, 1)", "conduction_bottom_at": "zone-boundary point k = (0, 0, 1)", "valence_spin_splitting_meV": 0, "valence_spin_splitting_coefficient_α_eV_Å": 0, "conduction_spin_splitting_meV": 0, "conduction_spin_splitting_coefficient_α_eV_Å": 0}, "measured": ["Measured on PbS (phase not stated): band gap 0.4 eV (298 K, depends on assumed effective masses, p-n junction measurements).", "Measured on PbS (NaCl type, Fm-3m): band gap 0.42 eV (300 K, direct).", "Measured on PbS (Fm-3m): band gap 0.41 eV (bulk)."], "structure": {"cell": {"a": 4.184, "c": 13.014}, "sites": [["Pb", "4e", 0, 0, 0.1404], ["S", "4e", 0, 0, 0.3455]], "relaxed_in": "r²SCAN+rVV10", "starting_structure": "a calculated one from the Alexandria database"}, "ground_state": {"method": "r²SCAN+rVV10", "program": "dft", "energy_above_hull_meV_per_atom": 78, "magnetic_order": "none"}, "notes_on_the_results": {"notes": ["Without the coupling, neither edge is a threefold level that lies clear of the other bands, so no split-off energy is given.", "The remaining notes are on the crystal's structure and ground state.", "The crystal lies 78 meV per atom above another structure of this formula, a measured one (COD 9013402) in space group Fm-3m.", "Spin–orbit coupling narrows the gap in r²SCAN+rVV10 little, if at all. In our tests on such compounds of Pb, Bi or Po, that gap was typically 20 to 30% narrower than HSE06's, which may itself be too wide."]}, "run_times": {"this_property": ["r²SCAN single point, 2 runs (4 atoms): 4 s (72 k-points) and 5 s (400 k-points) on 4 vCPUs (AMD EPYC).", "r²SCAN single point with band energies, 5 runs (4 atoms, 243 k-points): from 5 s (bands at 10 k-points) to 8 s (bands at 112 k-points) on 4 vCPUs (AMD EPYC), summing to 30 s.", "r²SCAN+SOC single point with band energies (4 atoms, 147 k-points, with a search for the band edges over many further k-points): 6 s on 16 vCPUs (AMD EPYC).", "Together these used 4.2 vCPU-minutes."]}}